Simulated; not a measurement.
{"formula": "CuGeO3", "space_group": "R-3", "property": "relaxed structure and formation energy", "method": {"name": "r²SCAN", "program": "dft", "known_error": "On oxides and halides in our tests, it missed measured formation enthalpies by 0.07 eV per atom and volumes by 1% on average. Its competing phases and elements may have used one too. Put on one zero, their energies agreed within 0.13 meV per atom in nine of ten, but about one magnetic run in fifty ended in another state."}, "notes": ["A learned potential took the relaxation's first steps, and DFT finished it. No distortion of lower symmetry was looked for, except any that an order of spins or orbitals brings, so the crystal may be unstable against one.", "The hull is built from a list of measured and predicted phases of these elements, in the same method. Most of those were relaxed by a learned potential and then loosely by DFT, which in a few left the potential's cell as it was.", "In our tests the cohesive energies of 22 transition metals missed by 0.4 eV per atom on average, and a compound carries its elements' errors in proportion.", "A label such as O1 counts that element's sites, in the structure's order.", "The formation energy is relative to fcc Cu, diamond Ge and O₂ molecules.", "Its gap is called direct or indirect in the zone of the magnetic cell, which is twice as large as the crystal's primitive cell and folds its bands.", "r²SCAN can choose the wrong magnetic order, or give one to a crystal that really has none."], "caution": "Some of these results are doubtful; see the notes after them.", "structure": {"cell": {"a": 14.896, "c": 7.981}, "sites": [["Cu", "18f", 0.0098, 0.4101, 0.4479], ["Ge", "18f", 0.0412, 0.8207, 0.5356], ["O", "18f", 0.0104, 0.7073, 0.4226], ["O", "18f", 0.0469, 0.5474, 0.3734], ["O", "18f", 0.0732, 0.1826, 0.4002]], "relaxed_in": "r²SCAN", "before_relaxation": {"source": "a calculated one from the Materials Cloud three-dimensional crystals database, as copied in the data set Massive Atomic Diversity", "space_group": "R-3", "cell": {"a": 14.883, "c": 7.985}, "sites": [["Cu", "18f", 0.0104, 0.4087, 0.4471], ["Ge", "18f", 0.0433, 0.8213, 0.536], ["O", "18f", 0.0124, 0.7072, 0.4202], ["O", "18f", 0.0416, 0.5441, 0.3737], ["O", "18f", 0.0721, 0.1825, 0.3992]]}}, "values": {"formation_energy_eV_per_atom": -1.346, "energy_above_hull_meV_per_atom": 53, "cohesive_energy_eV_per_atom": 4.61, "band_gap_eV": 1.76, "gap_is_direct": false, "least_direct_gap_eV": 1.78, "density_g_per_cm3": 3.59, "volume_Å3_per_atom": 17.04, "magnetic_order": "antiferromagnetic", "kind_of_order_is_decided_in_this_method": true, "net_moment_μB_per_formula_unit": 0.0, "dimensions_of_bonding": 3, "is_polar": false, "nearest_neighbours_Å": {"Ge–O": 1.74, "Cu–O": 1.91}, "neighbours": {"Cu": "4 O (1 at 1.91, 2 at 1.92 and 1 at 1.93 Å) [CuO₄ square, angles 80 to 97°]", "Ge": "4 O (1 at 1.74 and 3 at 1.76 Å) [GeO₄ tetrahedron]", "O1": "1 Ge at 1.76 Å and 2 Cu at 1.91 and 1.92 Å", "O2": "1 Ge at 1.74 Å and 2 Cu at 1.92 and 1.93 Å", "O3": "2 Ge at 1.76 Å (122° apart)"}, "shortest_distances_of_other_pairs_Å": {"Cu–Cu": 2.95, "Ge–Ge": 3.08, "Cu–Ge": 3.13}, "lowest_mixture_of_other_formulas": [{"formula": "GeO2", "space_group": "P4_2/mnm", "share_of_atoms": 0.6, "formation_energy_eV_per_atom": -1.818, "structure_is_from": "the Materials Project"}, {"formula": "CuO", "space_group": "C2/c", "share_of_atoms": 0.4, "formation_energy_eV_per_atom": -0.771, "structure_is_from": "the Materials Project"}], "energy_above_that_mixture_meV_per_atom": 53}, "measured": ["Measured: band gap 3.47 eV (dehydrated dioptase type, powder, 300 K, UV-VIS reflectance).", "Measured on CuGeO3 (Pmma): density 5.1 g/cm³ (300 K).", "Measured on CuGeO3 (Pmma): volume 11.98 Å³/atom (diffraction)."], "notes_on_the_results": {"notes": ["Through its 4 O, Cu shares an edge with 1 Cu, and corners with 2 Cu (Cu–O–Cu 116°) and 4 Ge. Through its 4 O, Ge shares corners with 4 Cu and 2 Ge (Ge–O–Ge 122°).", "Another structure of this formula, a measured one (COD 1539510) in space group Pmma, lies 17 meV per atom below the crystal. That structure has a formation energy of −1.363 eV per atom and 12.1 Å³ per atom, and is listed with 10 atoms in its primitive cell. On its own mesh of k-points, that structure's gap is 1.7 eV in r²SCAN (a full calculation may find another magnetic order, and a gap that differs by about 1 eV).", "Without a U, the gap in r²SCAN of a compound with moments on an open d shell can be several times too narrow."]}, "run_times": {"relaxation_and_ground_state": ["The learned potential PET-MAD, first guess at the structure, which DFT may not use (30 atoms): 16 s on 4 vCPUs (AMD EPYC).", "r²SCAN single point, 3 runs (30 atoms, spin-polarised): from 41 s (3×3×3 k-mesh) to 67 s (128 k-points) on 4 vCPUs, summing to 2.6 min.", "r²SCAN single point, 15 runs (light settings): from 8 s (30 atoms, 54 k-points) to 47 s (60 atoms, 3×3×3 k-mesh, spin-polarised) on 16 vCPUs (AMD EPYC), summing to 7.3 min.", "r²SCAN single point (60 atoms, 54 k-points, spin-polarised): 4 s on one H100 GPU.", "r²SCAN relaxation (30 atoms, 54 k-points, spin-polarised, 6 steps): 5 s on one H100 GPU.", "r²SCAN relaxation (60 atoms, 3×3×3 k-mesh, spin-polarised, 5 steps): 55 s on 16 vCPUs (Intel Xeon).", "r²SCAN single point with band energies, 2 runs (60 atoms, 54 k-points, spin-polarised): 53 s (bands at 6 k-points) and 76 s (bands at 28 k-points) on 16 vCPUs (AMD EPYC).", "Together these used 3.0 vCPU-hours and 8 s of an H100."]}}